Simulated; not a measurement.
{"formula": "C9H13NO10", "space_group": "P-1", "property": "electric field gradients and quadrupole couplings", "method": {"name": "r²SCAN+rVV10", "program": "dft", "known_error": "In our tests on 74 crystals, 83 quadrupole couplings of various elements lay typically 10% from the measured ones, and within 25% four times in five, though small ones can be far off."}, "notes": ["The gradients are for atoms at rest. Vzz is the tensor's principal value of largest size. A coupling is the size of eQVzz/h, for the isotope's tabulated quadrupole moment Q (Stone, IAEA, INDC(NDS)-0833, 2021). A site's number counts its element's sites in the structure's order.", "Our tests had no ²H, and no ¹⁴N in a molecule. Where water or a CH₃, NH₃ or NH₄ group turns, a measured coupling is an average, and can be far smaller.", "The remaining notes are on the crystal's structure and ground state.", "In a crystal of molecules, the gap in r²SCAN+rVV10 was typically 35 to 45% narrower than by G₀W₀ in our tests."], "caution": "Some of these results are doubtful; see the notes after them.", "structure": {"cell": {"a": 6.627, "b": 9.437, "c": 9.724, "alpha": 84.3, "beta": 82.8, "gamma": 74.45}, "sites": [["C", "2i", 0.0449, 0.0434, 0.2003], ["C", "2i", 0.183, 0.9295, 0.1007], ["C", "2i", 0.2404, 0.4138, 0.9918], ["C", "2i", 0.2601, 0.2868, 0.7919], ["C", "2i", 0.2755, 0.2451, 0.3689], ["C", "2i", 0.2838, 0.5332, 0.9121], ["C", "2i", 0.3047, 0.4036, 0.7077], ["C", "2i", 0.3159, 0.5282, 0.7683], ["C", "2i", 0.4307, 0.1317, 0.2771], ["H", "2i", 0.0698, 0.2508, 0.5311], ["H", "2i", 0.1451, 0.9399, 0.6292], ["H", "2i", 0.1578, 0.7209, 0.2918], ["H", "2i", 0.1686, 0.5659, 0.3756], ["H", "2i", 0.1961, 0.2071, 0.9907], ["H", "2i", 0.2147, 0.4076, 0.104], ["H", "2i", 0.2497, 0.1853, 0.7543], ["H", "2i", 0.2584, 0.7731, 0.4825], ["H", "2i", 0.2895, 0.6291, 0.9624], ["H", "2i", 0.3295, 0.3962, 0.5962], ["H", "2i", 0.3492, 0.6219, 0.7052], ["H", "2i", 0.3541, 0.9082, 0.454], ["H", "2i", 0.3799, 0.8879, 0.8963], ["O", "2i", 0.033, 0.1748, 0.1781], ["O", "2i", 0.0508, 0.0165, 0.6936], ["O", "2i", 0.1373, 0.6715, 0.3861], ["O", "2i", 0.1896, 0.1802, 0.4756], ["O", "2i", 0.216, 0.7957, 0.1349], ["O", "2i", 0.241, 0.3776, 0.3401], ["O", "2i", 0.2518, 0.9883, 0.9879], ["O", "2i", 0.3116, 0.8409, 0.529], ["O", "2i", 0.4548, -0.0006, 0.3051], ["O", "2i", 0.4779, 0.8079, 0.8288], ["N", "2i", 0.2296, 0.2955, 0.9298]], "relaxed_in": "r²SCAN+rVV10", "starting_structure": "a measured one from the Crystallography Open Database"}, "values": {"sites": {"C1": {"Vzz_1e21_V_per_m2": 3.84, "asymmetry": 0.69}, "C2": {"Vzz_1e21_V_per_m2": 3.56, "asymmetry": 0.21}, "C3": {"Vzz_1e21_V_per_m2": -3.57, "asymmetry": 0.76}, "C4": {"Vzz_1e21_V_per_m2": -3.64, "asymmetry": 0.84}, "C5": {"Vzz_1e21_V_per_m2": 3.77, "asymmetry": 0.63}, "C6": {"Vzz_1e21_V_per_m2": 3.36, "asymmetry": 0.25}, "C7": {"Vzz_1e21_V_per_m2": 2.89, "asymmetry": 0.11}, "C8": {"Vzz_1e21_V_per_m2": 4.59, "asymmetry": 0.08}, "C9": {"Vzz_1e21_V_per_m2": 3.63, "asymmetry": 0.48}, "H1": {"Vzz_1e21_V_per_m2": 2.02, "asymmetry": 0.12, "isotope": "2H", "quadrupole_coupling_size_MHz": 0.14, "highest_NQR_line_MHz": 0.109}, "H2": {"Vzz_1e21_V_per_m2": 1.93, "asymmetry": 0.14, "isotope": "2H", "quadrupole_coupling_size_MHz": 0.134, "highest_NQR_line_MHz": 0.105}, "H3": {"Vzz_1e21_V_per_m2": 2.76, "asymmetry": 0.14, "isotope": "2H", "quadrupole_coupling_size_MHz": 0.191, "highest_NQR_line_MHz": 0.149}, "H4": {"Vzz_1e21_V_per_m2": 3.62, "asymmetry": 0.1, "isotope": "2H", "quadrupole_coupling_size_MHz": 0.25, "highest_NQR_line_MHz": 0.194}, "H5": {"Vzz_1e21_V_per_m2": 2.74, "asymmetry": 0.13, "isotope": "2H", "quadrupole_coupling_size_MHz": 0.189, "highest_NQR_line_MHz": 0.148}, "H6": {"Vzz_1e21_V_per_m2": 2.72, "asymmetry": 0.08, "isotope": "2H", "quadrupole_coupling_size_MHz": 0.188, "highest_NQR_line_MHz": 0.145}, "H7": {"Vzz_1e21_V_per_m2": 2.73, "asymmetry": 0.1, "isotope": "2H", "quadrupole_coupling_size_MHz": 0.189, "highest_NQR_line_MHz": 0.146}, "H8": {"Vzz_1e21_V_per_m2": 3.5, "asymmetry": 0.11, "isotope": "2H", "quadrupole_coupling_size_MHz": 0.242, "highest_NQR_line_MHz": 0.189}, "H9": {"Vzz_1e21_V_per_m2": 2.74, "asymmetry": 0.05, "isotope": "2H", "quadrupole_coupling_size_MHz": 0.189, "highest_NQR_line_MHz": 0.144}, "H10": {"Vzz_1e21_V_per_m2": 2.86, "asymmetry": 0.06, "isotope": "2H", "quadrupole_coupling_size_MHz": 0.198, "highest_NQR_line_MHz": 0.152}, "H11": {"Vzz_1e21_V_per_m2": 2.81, "asymmetry": 0.03, "isotope": "2H", "quadrupole_coupling_size_MHz": 0.194, "highest_NQR_line_MHz": 0.148}, "H12": {"Vzz_1e21_V_per_m2": 3.29, "asymmetry": 0.12, "isotope": "2H", "quadrupole_coupling_size_MHz": 0.227, "highest_NQR_line_MHz": 0.178}, "H13": {"Vzz_1e21_V_per_m2": 1.09, "asymmetry": 0.23, "isotope": "2H", "quadrupole_coupling_size_MHz": 0.075, "highest_NQR_line_MHz": 0.061}, "O1": {"Vzz_1e21_V_per_m2": -14.4, "asymmetry": 0.07, "isotope": "17O", "quadrupole_coupling_size_MHz": 8.9, "highest_NQR_line_MHz": 2.67}, "O2": {"Vzz_1e21_V_per_m2": 11.9, "asymmetry": 0.03, "isotope": "17O", "quadrupole_coupling_size_MHz": 7.36, "highest_NQR_line_MHz": 2.21}, "O3": {"Vzz_1e21_V_per_m2": -12.0, "asymmetry": 0.83, "isotope": "17O", "quadrupole_coupling_size_MHz": 7.44, "highest_NQR_line_MHz": 2.02}, "O4": {"Vzz_1e21_V_per_m2": 12.1, "asymmetry": 0.15, "isotope": "17O", "quadrupole_coupling_size_MHz": 7.51, "highest_NQR_line_MHz": 2.24}, "O5": {"Vzz_1e21_V_per_m2": -13.3, "asymmetry": 0.35, "isotope": "17O", "quadrupole_coupling_size_MHz": 8.25, "highest_NQR_line_MHz": 2.42}, "O6": {"Vzz_1e21_V_per_m2": -14.6, "asymmetry": 0.17, "isotope": "17O", "quadrupole_coupling_size_MHz": 9.07, "highest_NQR_line_MHz": 2.7}, "O7": {"Vzz_1e21_V_per_m2": -10.4, "asymmetry": 0.88, "isotope": "17O", "quadrupole_coupling_size_MHz": 6.41, "highest_NQR_line_MHz": 1.73}, "O8": {"Vzz_1e21_V_per_m2": -12.3, "asymmetry": 0.84, "isotope": "17O", "quadrupole_coupling_size_MHz": 7.64, "highest_NQR_line_MHz": 2.08}, "O9": {"Vzz_1e21_V_per_m2": -14.1, "asymmetry": 0.19, "isotope": "17O", "quadrupole_coupling_size_MHz": 8.72, "highest_NQR_line_MHz": 2.6}, "O10": {"Vzz_1e21_V_per_m2": 11.4, "asymmetry": 0.27, "isotope": "17O", "quadrupole_coupling_size_MHz": 7.06, "highest_NQR_line_MHz": 2.09}, "N": {"Vzz_1e21_V_per_m2": 1.86, "asymmetry": 0.16, "Vzz_axis": "at 90° to the line to its nearest atom, an H", "isotope": "14N", "quadrupole_coupling_size_MHz": 0.921, "highest_NQR_line_MHz": 0.728}}}, "ground_state": {"method": "r²SCAN+rVV10", "program": "dft", "energy_above_hull_meV_per_atom": 132, "magnetic_order": "none"}, "notes_on_the_results": {"notes": ["By Löwdin's projections, N's p orbital along the axis of Vzz holds 1.19 electrons, and the two across it 1.35 each on average. These counts move charge from anions to cations, so they compare only between sites with like neighbours, and to about 0.03 electron. In our tests an imbalance of under 0.2 electron followed the gradient poorly.", "Where the asymmetry is near 1, Vzz's sign and axis say little.", "The remaining notes are on the crystal's structure and ground state.", "Its volume ends 9% smaller than in the measured structure from which it began. The calculation leaves out thermal and zero-point expansion."]}, "run_times": {"this_property": ["r²SCAN+rVV10 single point with electric field gradients (66 atoms, 72 k-points): 39 s on 16 vCPUs (Intel Xeon).", "r²SCAN+rVV10 single point (66 atoms, 72 k-points): 76 s on 16 vCPUs (Intel Xeon).", "Together these used 31 vCPU-minutes."]}}